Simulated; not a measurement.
{"formula": "Sc4Pt5In", "space_group": "P4/mmm", "property": "surface energy and work function", "of": {"face": "(1 0 0)", "terminations": ["Sc4In, with 5 Pt at 1.65 Å beneath it as cut", "5 Pt, with Sc4In at 1.65 Å beneath it as cut"]}, "method": {"name": "r²SCAN on a slab", "program": "dft", "known_error": "In our r²SCAN tests, work functions were 0.2 eV too low on average and up to 0.7 (37 faces of 16 crystals), and five elements' mean surface energies within 21% of measurement; compounds' are untested."}, "notes": ["The surface stress is rough: in our test on one face of a metal, it went from 0.8 to 1.9 N/m with the mesh and the thickness.", "The slab's two sides differ, so its energy and stress are their means, and any pair of numbers is in the order of the terminations.", "The slab is bare and stoichiometric. A learned potential (PET-OMat) chose its cut and starting positions, from which r²SCAN relaxed it, with its middle held. A reconstruction may have been missed, and no other thickness was tried.", "The values leave out spin–orbit coupling."], "caution": "The crystal's structure or ground state is in some doubt; see the notes after the results.", "structure": {"cell": {"a": 3.296, "c": 16.336}, "sites": [["Sc", "2g", 0, 0, 0.1007], ["Sc", "2g", 0, 0, 0.3024], ["Pt", "1c", 0.5, 0.5, 0], ["Pt", "2h", 0.5, 0.5, 0.2006], ["Pt", "2h", 0.5, 0.5, 0.3957], ["In", "1b", 0, 0, 0.5]], "relaxed_in": "r²SCAN", "starting_structure": "a calculated one from the Alexandria database", "slab": {"atoms": 40, "thickness_A": 13.2, "surface_cell": {"a": 3.3, "b": 16.34, "gamma": 90.0}}}, "values": {"mean_surface_energy_J_per_m2": 1.85, "work_function_eV": [3.57, 4.97], "mean_tensile_surface_stress_averaged_over_directions_N_per_m": 1.4, "outer_atoms_move_out_from_slab_middle_A": [{"Sc": -0.1, "In": 0.22}, {"Pt": {"least": -0.24, "greatest": -0.1}}]}, "ground_state": {"method": "r²SCAN", "program": "dft", "energy_above_hull_meV_per_atom": 33, "magnetic_order": "none"}, "notes_on_the_results": {"notes": ["The cut breaks 29.7 Sc–Pt (2.78 to 2.86 Å), 9.3 Pt–Pt (3.30 Å), 7.4 Pt–In (2.89 Å), 7.4 Sc–Sc (3.30 Å) and 1.9 In–In (3.30 Å) bonds per nm², for the two new faces together.", "The remaining notes are on the crystal's structure and ground state.", "Another structure of this formula, one from our own calculations in space group P4/m, lies 33 meV per atom below the crystal."]}, "run_times": {"this_property": ["The learned potential PET-OMat, first guess at the structure, which DFT may not use (10 atoms): 8 s on 4 vCPUs (AMD EPYC).", "The learned potential PET-OMat, screening and relaxations of candidate slabs, 3 runs (at most 112 atoms): from 36 s (1 face) to 3.4 min (15 faces) on 16 vCPUs (AMD EPYC), summing to 5.5 min.", "r²SCAN relaxation in a fixed cell, 5 runs (cell with vacuum): from 10 s (20 atoms, 64 k-points, 4 steps) to 8.2 min (80 atoms, 18 k-points, 6 steps) on 16 vCPUs, summing to 15 min.", "r²SCAN single point, 9 runs: from 17 s (20 atoms, 144 k-points, cell with vacuum) to 8.1 min (80 atoms, 36 k-points, cell with vacuum) on 16 vCPUs, summing to 24 min.", "Together these used 12 vCPU-hours.", "These runs were for 5 cuts of its faces together."]}}